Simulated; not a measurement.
{"formula": "CdBeTe2", "space_group": "Pmn2_1", "property": "Seebeck coefficient against doping and temperature", "of": {"carriers": "holes"}, "method": {"name": "Boltzmann equation at a constant relaxation time, on HSE06's bands with spin–orbit coupling, as our own script fitted them to its levels and r²SCAN's", "program": "The DFT code and BoltzTraP2 26.3.1", "known_error": "In our only tests with gaps over 1 eV in r²SCAN, on three oxides and TiCoSb, whose gaps reach 2.2 eV, it fell short of all 14 measured coefficients, typically by a third. Our checks add no k-points between the lines that a note describes, so a value can occasionally be off by several times what they show, above all where many bands cross near an edge, as in a supercell."}, "notes": ["Each mass is that of one parabolic band with as many holes and the same conductivity or Seebeck coefficient.", "The values without an axis are for grains of all orientations side by side.", "While one sign of carrier conducts, the coefficient depends on how the relaxation time changes with energy, and not on its length. The second set of values has scattering in proportion to the density of states, which in doped crystals missed measurements by more, nearly always falling short, and sometimes had the wrong sign.", "Doping only moves the Fermi level in the static crystal's bands, which is crude at 10²¹ per cm³. Phonon drag and polarons are left out, and whether the crystal can be so doped or so heated isn't calculated.", "The remaining notes are on the crystal's structure and ground state.", "The gap in r²SCAN+rVV10 is typically 20 to 30% too narrow, by our tests.", "With spin–orbit coupling a gap in r²SCAN+rVV10 is usually too narrow, so it needn't be nearer the real one than the gap without."], "structure": {"cell": {"a": 4.235, "b": 8.678, "c": 6.062}, "sites": [["Cd", "2a", 0, 0.1442, 0], ["Be", "2a", 0, 0.6098, -0.0005], ["Te", "2a", 0, 0.4031, 0.277], ["Te", "2a", 0, 0.8522, 0.2005]], "relaxed_in": "r²SCAN+rVV10", "starting_structure": "a calculated one from the Alexandria database"}, "values": {"net_doping_per_cm3": [1e+18, 1e+19, 1e+20, 1e+21], "seebeck_coefficient_microvolt_per_K": {"300 K": [399, 215, 91, 24], "600 K": [522, 329, 162, 48], "900 K": [592, 395, 212, 71]}, "seebeck_coefficient_with_scattering_by_density_of_states_microvolt_per_K": {"300 K": [323, 140, 30, 10], "600 K": [431, 238, 87, 21], "900 K": [502, 307, 136, 32]}, "seebeck_coefficient_by_axis_microvolt_per_K": {"a": {"300 K": [405, 220, 93, 19], "600 K": [524, 330, 160, 39], "900 K": [588, 391, 206, 61]}, "b": {"300 K": [368, 186, 59, 44], "600 K": [498, 306, 164, 81], "900 K": [609, 414, 250, 110]}, "c": {"300 K": [395, 212, 92, 26], "600 K": [524, 331, 167, 52], "900 K": [599, 402, 220, 75]}}, "conductivity_over_relaxation_time_1e18_per_ohm_m_s": {"300 K": [0.071, 0.68, 5.4, 38], "600 K": [0.058, 0.57, 5.0, 37], "900 K": [0.05, 0.5, 4.6, 36]}, "conductivity_over_relaxation_time_by_axis_1e18_per_ohm_m_s": {"a": {"300 K": [0.14, 1.4, 12, 69], "600 K": [0.12, 1.2, 11, 68], "900 K": [0.1, 1.0, 9.7, 65]}, "b": {"300 K": [0.021, 0.19, 1.0, 14], "600 K": [0.013, 0.13, 0.96, 14], "900 K": [0.011, 0.11, 1.0, 14]}, "c": {"300 K": [0.049, 0.46, 3.7, 29], "600 K": [0.039, 0.39, 3.4, 29], "900 K": [0.035, 0.35, 3.3, 28]}}, "undoped_seebeck_coefficient_microvolt_per_K": {"900 K": -221}, "undoped_seebeck_coefficient_with_scattering_by_density_of_states_microvolt_per_K": {"900 K": -343}, "undoped_seebeck_coefficient_by_axis_microvolt_per_K": {"a": {"900 K": 498}, "b": {"900 K": -1173}, "c": {"900 K": 213}}, "undoped_conductivity_over_relaxation_time_1e18_per_ohm_m_s": {"900 K": 9.8e-06}, "undoped_conductivity_over_relaxation_time_by_axis_1e18_per_ohm_m_s": {"a": {"900 K": 1.3e-05}, "b": {"900 K": 1.2e-05}, "c": {"900 K": 4.9e-06}}, "undoped_carriers_of_each_sign_per_cm3": {"900 K": 82000000000000.0}, "fermi_level_below_the_valence_band_top_eV": {"300 K": [-0.05, 0.02, 0.13, 0.42], "600 K": [-0.17, -0.05, 0.1, 0.42], "900 K": [-0.33, -0.14, 0.06, 0.41]}, "conductivity_mass_in_electron_masses": {"300 K": [0.4, 0.41, 0.52, 0.75], "600 K": [0.49, 0.5, 0.56, 0.76], "900 K": [0.56, 0.57, 0.61, 0.79]}, "seebeck_mass_in_electron_masses": {"300 K": [0.48, 0.51, 0.69, 0.79], "600 K": [0.63, 0.64, 0.74, 0.8], "900 K": [0.71, 0.72, 0.77, 0.81]}, "highest_power_factor_over_relaxation_time_1e10_W_per_m_K2_s": {"300 K": 4.6, "600 K": 14, "900 K": 24}, "doping_at_that_power_factor_per_cm3": {"300 K": 1e+20, "600 K": 2e+20, "900 K": 3e+20}, "seebeck_coefficient_at_that_power_factor_microvolt_per_K": {"300 K": 78, "600 K": 122, "900 K": 140}, "with_a_coefficient_of_at_least_100_microvolt_per_K": {"highest_power_factor_over_relaxation_time_1e10_W_per_m_K2_s": {"300 K": 4.4}, "doping_at_that_power_factor_per_cm3": {"300 K": 8e+19}, "seebeck_coefficient_at_that_power_factor_microvolt_per_K": {"300 K": 101}}, "gap_of_these_bands_eV": 2.09}, "ground_state": {"method": "r²SCAN+rVV10", "program": "dft", "energy_above_hull_meV_per_atom": 39, "magnetic_order": "none"}, "notes_on_the_results": {"notes": ["The bands are r²SCAN's, corrected by a fit to HSE06's own levels at 45 k-points. Near the edges the fit misses a point that is left out of it by about 3 meV, on average.", "The bands have a gap of 2.09 eV, against a gap of 1.75 eV in r²SCAN with spin–orbit coupling.", "Within 0.3 eV of their top, the valence bands have maxima at Γ (one valley) and at Γ (one valley, 0.23 eV lower).", "The sums count the calculated bands' states within 1.2 eV of the band edges, with BoltzTraP2's limit on the Fermi function's argument (fd._FD_XMAX) set to 60. For the second set, our script finds the mean squared velocity at each energy in bins of 0.005 meV, on up to eight randomly shifted k-meshes.", "BoltzTraP2 interpolated the bands from 973 k-points that symmetry leaves distinct, and misses further points near the edges by about 1 meV. The crystal's lattice planes lie up to 8.7 Å apart, so each k-point near a band edge was put on a line of 12 across the zone, at right angles to those planes. As a check, the sums were repeated with lines of half as many, and with a Fourier series that is smoother from one line to the next, each time with other random shifts. That changes the given tables of Seebeck coefficients and conductivities by 2% or less, with a coefficient's size taken as at least 86 μV/K and at most 500.", "The undoped values hang on the gap, and the coefficient above all on the assumption that electrons and holes have the same relaxation time. At 900 K they hold only for a perfect crystal, since a real one's defects can outnumber so few carriers. At 300 and 600 K so few carriers cross the gap that they aren't given.", "The highest power factor is sought among the dopings of 10¹⁷ to 10²¹ per cm³ that give the coefficient the carriers' own sign, and leave the Fermi level within 0.5 eV of the gap. At 300 K its coefficient is under 100 μV/K in size, so the carriers' own conduction of heat would leave a poor thermoelectric.", "The remaining notes are on the crystal's structure and ground state.", "Another structure of this formula, one built by analogy in space group I-42d, lies 21 meV per atom below the crystal."]}, "run_times": {"this_property": ["r²SCAN single point, 2 runs (8 atoms): 10 s (54 k-points) and 16 s (180 k-points) on 4 vCPUs (AMD EPYC).", "r²SCAN single point with band energies, 2 runs (8 atoms, 54 k-points): 11 s (bands at 8 k-points) and 23 s (bands at 71 k-points) on 4 vCPUs (AMD EPYC).", "r²SCAN+SOC single point with band energies, 7 runs (8 atoms, 54 k-points): from 19 s (bands at 42 k-points) to 42 s (bands at 102 k-points) on 16 vCPUs (Intel Xeon), summing to 3.4 min.", "Gaussian-process model of a hybrid's correction to the bands, 3 runs: 2 s each on 4 vCPUs (AMD EPYC), summing to 6 s.", "HSE06+SOC single point with band energies, 2 runs (8 atoms, 16 k-points, light settings): 3.2 min (bands at 20 k-points) and 3.6 min (bands at 16 k-points) on 16 vCPUs (Intel Xeon).", "r²SCAN+SOC single point with band energies, 6 runs (8 atoms, 54 k-points, bands at 111 k-points): 77 s to 2.2 min each on 16 vCPUs (Intel Xeon), summing to 11 min.", "BoltzTraP2, band interpolation and Boltzmann transport, 3 runs (8 atoms, 16 bands): from 33 s to 59 s (both of those: 973 irreducible k-points) on 4 vCPUs (AMD EPYC), summing to 2.2 min.", "BoltzTraP2, band interpolation and search for valleys (8 atoms, 16 bands, 313 irreducible k-points): 14 s on 4 vCPUs (AMD EPYC).", "Together these used 5.8 vCPU-hours."]}}